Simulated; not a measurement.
{"formula": "Li3MnV(P2O7)2", "space_group": "P1", "property": "Bader charges", "method": {"name": "r²SCAN+U (U = 1.7 eV on Mn and 1 eV on V), with Bader's analysis of the density", "program": "our DFT code", "known_error": "In our tests on over 100 crystals, our DFT code's and VASP's mean charges of an element differed by 0.01 e in the median, and by about 0.3 e at most, in perchlorates, where our DFT code's match a calculation with all the electrons."}, "notes": ["Sites are numbered by element in the order of the structure's list, and are given only where an element's atoms differ by 0.05 e or more.", "A Bader charge is not an oxidation state: in a salt it's usually smaller, and in an alloy it also counts how the atoms share the space.", "Our own script averages the atoms' charges, and gives any maximum of the density on a bond between two like atoms of a non-metal or metalloid to those atoms.", "The remaining notes are on the crystal's structure and ground state.", "In our tests on oxides, the gap in r²SCAN with a U missed measured ones by 0.5 eV on average, and was about as often too wide as too narrow.", "r²SCAN+U can choose the wrong magnetic order, or give one to a crystal that really has none."], "caution": "The crystal's structure or ground state is in some doubt; see the notes after the results.", "structure": {"cell": {"a": 4.972, "b": 7.026, "c": 8.226, "alpha": 89.25, "beta": 89.84, "gamma": 70.79}, "sites": [["Li", "1a", 0, 0, 0], ["Li", "1a", 0.1054, 0.5652, 0.6891], ["Li", "1a", 0.4577, 0.2455, 0.1962], ["Mn", "1a", 0.477, 0.1735, 0.8209], ["V", "1a", 0.0635, 0.6277, 0.3412], ["P", "1a", 0.0607, 0.9834, 0.6166], ["P", "1a", 0.4815, 0.816, 0.1348], ["P", "1a", 0.6777, 0.3819, 0.5149], ["P", "1a", 0.8825, 0.4285, 0.022], ["O", "1a", 0.0512, 0.4247, 0.1786], ["O", "1a", 0.0708, 0.4074, 0.875], ["O", "1a", 0.1163, 0.7842, 0.5286], ["O", "1a", 0.1967, 0.7836, 0.1702], ["O", "1a", 0.3224, 0.0411, 0.6373], ["O", "1a", 0.4061, 0.0159, 0.0412], ["O", "1a", 0.4784, 0.4312, 0.3682], ["O", "1a", 0.5203, 0.4137, 0.6749], ["O", "1a", 0.6468, 0.648, 0.0061], ["O", "1a", 0.6671, 0.8078, 0.2798], ["O", "1a", 0.7303, 0.2727, 0.0321], ["O", "1a", 0.8435, 0.1449, 0.4957], ["O", "1a", 0.9044, 0.4852, 0.5095], ["O", "1a", 0.9076, 0.9767, 0.7773]], "relaxed_in": "r²SCAN+U (U = 1.7 eV on Mn and 1 eV on V)", "starting_structure": "a calculated one from the Materials Project"}, "values": {"mean_charges_e": {"Li": 0.91, "Mn": 1.61, "V": 2.07, "P": 3.88, "O": -1.57}, "charges_of_unlike_sites_e": {"O1": -1.53, "O2": -1.58, "O3": -1.53, "O4": -1.54, "O5": -1.55, "O6": -1.61, "O7": -1.55, "O8": -1.57, "O9": -1.61, "O10": -1.52, "O11": -1.61, "O12": -1.61, "O13": -1.53, "O14": -1.6}, "mean_basin_volumes_Å3": {"Li": 3.4, "Mn": 10.1, "V": 8.0, "P": 2.8, "O": 16.3}}, "ground_state": {"method": "r²SCAN+U", "program": "our DFT code", "energy_above_hull_meV_per_atom": 13, "magnetic_order": "ferromagnetic", "kind_of_order_is_decided_in_this_method": false}, "notes_on_the_results": {"notes": ["The remaining notes are on the crystal's structure and ground state.", "The magnetic order is undecided, since the lowest states are too close to rank with confidence.", "The gap depends on the order: in r²SCAN+U and on the same k-points, another state, with opposed spins and no net moment, has a gap that is 0.11 eV wider."]}, "run_times": {"this_property": ["Our DFT code, r²SCAN+U single point with Bader charges (23 atoms, 192 k-points, spin-polarised): 3.3 min on 16 vCPUs (Intel Xeon)."]}}